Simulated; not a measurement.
{"formula": "Y2ZnPdO6", "space_group": "P2_1/c", "property": "orbital make-up of the electronic states", "method": {"name": "r²SCAN, with Löwdin's projections of the states", "program": "our DFT code", "known_error": "In our tests on 61 crystals, our DFT code and VASP agreed within 0.05 eV on a centre and 1 point on a share nine times in ten, but another choice of orbitals often changes a share by 10 to 60% of itself, and typically moves a centre by 0.1 eV, or by 0.3 for an early metal's d and 0.7 for a metal's p."}, "notes": ["Our DFT code projects the states on free atoms' orbitals, made orthogonal by Löwdin's method, and our own script averages over energy, so counts and shares are approximate.", "A shell's centre is the mean energy of the middle 80% of its filled states, over all its element's atoms, and its marks are the means around their 10% and 90% points. Its count includes its share of the bonds, so a formally empty shell has one too.", "What a shell has below the lowest energy that is counted, as in the 2s bands of N, O and F, is left out, so its count can be short.", "In our tests against measurement (in arXiv:1505.05245 and arXiv:2007.11150), r²SCAN put the d states of Zn and Cd 1.6 to 3.2 eV too high.", "Energies are from the valence-band top, and states are counted down to −12 eV, or −17 for Zn 3d. A shell may have gaps between its marks, so its centre is a mean and needn't be a level. Weight in a distant band can pull a mark far out, and the centre too.", "The shares of the highest filled and the lowest empty state are means over any states that are degenerate with them. Those within 0.3 eV can differ, since a flatter band nearby can outweigh that state.", "The rest of the states lies in shells that aren't named, such as most elements' outer s, or in no orbital, as between the atoms. Most metals' empty p shells aren't projected on, so their neighbours' counts and shares take in part of that weight.", "The d shell of Y is wide enough to take in part of the neighbours' states, so its weight in the filled states can be too high.", "The remaining notes are on the crystal's structure and ground state.", "The gap of an oxide of Zn, Cd, In or tetravalent Sn in r²SCAN is often half the real one."], "structure": {"cell": {"a": 5.298, "b": 5.687, "c": 9.269, "beta": 124.82}, "sites": [["Y", "4e", 0.2715, 0.0766, 0.749], ["Zn", "2a", 0, 0, 0], ["Pd", "2d", 0.5, 0, 0.5], ["O", "4e", 0.1323, 0.0454, 0.2529], ["O", "4e", 0.249, 0.6895, 0.0583], ["O", "4e", 0.3796, 0.1988, 0.0614]], "relaxed_in": "r²SCAN", "starting_structure": "a calculated one from the Alexandria database"}, "values": {"filled_shells": {"Y 4d": {"electrons_per_atom": 1.2, "centre_eV": -3.17, "lower_mark_eV": -5.6, "upper_mark_eV": -1.1}, "Zn 3d": {"electrons_per_atom": 9.9, "centre_eV": -4.8, "lower_mark_eV": -5.8, "upper_mark_eV": -2.4}, "Pd 4d": {"electrons_per_atom": 7.9, "centre_eV": -3.68, "lower_mark_eV": -5.9, "upper_mark_eV": -0.5}, "O 2p": {"electrons_per_atom": 5.0, "centre_eV": -2.61, "lower_mark_eV": -5.5, "upper_mark_eV": -0.6}}, "shares_within_0.3_eV_of_the_valence_band_top_percent": {"O 2p": 65, "Pd 4d": 27, "Zn 3d": 3, "Y 4d": 2, "the rest": 2}, "shares_within_0.3_eV_of_the_conduction_band_bottom_percent": {"O 2p": 42, "Pd 4d": 41, "Y 4d": 4, "the rest": 11}, "shares_of_the_highest_filled_state_percent": {"O 2p": 64, "Pd 4d": 29, "Zn 3d": 3, "Y 4d": 2, "the rest": 2}, "shares_of_the_lowest_empty_state_percent": {"Pd 4d": 41, "O 2p": 40, "Y 4d": 5, "the rest": 14}}, "ground_state": {"method": "r²SCAN", "program": "our DFT code", "energy_above_hull_meV_per_atom": 24, "magnetic_order": "none"}, "run_times": {"this_property": ["Our DFT code, r²SCAN single point with density of states (20 atoms, 100 k-points, 880-point k-mesh for the density of states): 41 s on 16 vCPUs (AMD EPYC)."]}}